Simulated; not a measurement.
{"fragment": "C2H6", "formula": "C2H6", "face": "MnP-type RhSi(011)", "about": "Part of a network of reactions for the thermal atomic layer deposition of RhSi on itself. The slab was cut from the crystal at rev-vdW-DF2's lattice (a = 5.570, b = 3.107, c = 6.393 Å), and is 7.0 Å thick, with its lowest 50% of atoms held and Si outermost. In rev-vdW-DF2 it had the lowest surface energy of 38 endings of 9 low-index faces that aren't polar, each in its smallest cell, at chemical potentials midway between those of the film's equilibria with its two neighbouring solids. In rev-vdW-DF2's tests of this slab with Cl, CO and an adatom, a finer k-mesh than the energies' moved an energy of adsorption by up to 0.02 eV (1.2%), and more held layers by 0.05 eV (3.8%), where the percentages are of those energies' mean size. The film is taken to be this form of the crystal, though it may grow in another, or be amorphous.", "method": "Plane-wave PAW DFT. rev-vdW-DF2 made the structures and vibrations, from starts that learned potentials proposed, and r²SCAN+rVV10, optB88-vdW and RPBE are single points on those structures. optB88-vdW is close kin to rev-vdW-DF2, so their agreement shows little, and RPBE has no dispersion, so it binds large fragments too weakly. A star marks what is adsorbed. Each fragment is alone in its cell on a clean face, where a film that grows is crowded and rough. Energies are electronic, with no zero-point energy unless they say so. The slab is Rh48Si48, with its lowest 48 atoms held, in a cell of 1.58 nm² by 25 Å, with a dipole correction. Its k-mesh is 2×2 shifted for structures and 2×2 shifted for energies, which are extrapolated from a Gaussian smearing of 0.2 eV. Each energy had a search for lower electronic states. rev-vdW-DF2's also tested for a magnet, and the other methods have spin only where it found one. Free molecules and solids were relaxed in rev-vdW-DF2 too, in cells and meshes of their own, and each method has one cutoff for them and the slab. Atoms count as bonded within 1.22 times the sum of their covalent radii plus 0.1 Å, and hollows of different stacking aren't told apart. Wavenumbers are with the slab held still, so by the reduced mass the stretch of a bond to one of its atoms is too low, by up to about half where that atom is much the lighter.", "search": "The learned potential PET-MAD relaxed 40 starts, which were made by docking it at random sites. It then tried 16 changes to the lowest. Another learned potential relaxed 96 more starts. DFT relaxed 5 of the proposed structures.", "known_errors": ["Against 9 binding energies of H, O and small molecules on Ru, Rh and Ir, derived from measurements, the mean absolute error was 0.33 eV (29% of the mean size) in rev-vdW-DF2, 0.49 (43%) in r²SCAN+rVV10, 0.33 (29%) in optB88-vdW and 0.29 (25%) in RPBE. In rev-vdW-DF2, all of them were too strong. RPBE's error is mostly that of NH₃ and two alkanes, which it binds too weakly or not at all. In rev-vdW-DF2, 7 differences between them of over 0.2 eV (0.61 on average) were 25% off, and 100% had the right sign. So rev-vdW-DF2 missed our pass mark (0.2 eV and 25%, with differences under 50% off and 85% right in sign). Trends between faces are barely tested. No measured case had a halogen, a precursor or a large ligand, or was on Mo or a compound.", "A random 75 early fragments were searched again, about three times as hard and from another seed. In rev-vdW-DF2 that found a state over 0.1 eV lower (3% of a mean formation energy) in 6 of them, by at most 0.8 eV. The larger ones among them had had about 50 to 65 starts on PET-MAD, where later ones have 112."], "adsorption_energy_eV": {"reaction": "C2H6(g) → C2H6*", "rev-vdW-DF2": -0.26, "r²SCAN+rVV10": -0.3, "optB88-vdW": -0.32, "RPBE": 0.16, "range": "0.48 eV, 185% of their mean size (0.06 eV without RPBE)", "signs": "differ, but only by RPBE's"}, "formation_energy_eV": {"reaction": "2 CH4(g) → C2H6* + H2(g)", "rev-vdW-DF2": 0.45, "r²SCAN+rVV10": 0.5, "optB88-vdW": 0.39, "RPBE": 0.98, "range": "0.59 eV, 102% of their mean size (0.11 eV without RPBE)", "signs": "agree"}, "desorption": {"about": "Whole, by detailed balance with an ideal gas, assuming that every collision sticks with no barrier, on 15 sites a nm². It may react sooner. The adsorbate's atoms vibrate harmonically on a rigid slab, with imaginary modes and those under 50 cm⁻¹ raised to that, which understates the entropy of what is loosely bound.", "°C": [200, 300, 400], "rev-vdW-DF2_zero_point_change_on_adsorbing_eV": 0.0, "free_energy_of_adsorption_at_10_Pa_eV": {"rev-vdW-DF2": [0.69, 0.88, 1.07], "r²SCAN+rVV10": [0.65, 0.84, 1.02], "optB88-vdW": [0.63, 0.82, 1.0]}, "log10_rate_constant_per_s": {"rev-vdW-DF2": [11.6, 11.9, 12.1], "r²SCAN+rVV10": [11.1, 11.5, 11.8], "optB88-vdW": [10.9, 11.3, 11.6], "range": [0.7, 0.6, 0.5]}, "unbound_at_this_structure_or_too_weakly_bound_for_a_rate_in": ["RPBE"]}, "in_rev-vdW-DF2": {"bonded": "no bond to the slab", "bonds_to_the_slab_Å": "none, and the nearest contact is 2.57 Å", "own_bonds_Å": {"C1–H2": 1.1, "C1–H3": 1.1, "C1–H4": 1.1, "C1–C5": 1.52, "C5–H6": 1.1, "C5–H7": 1.11, "C5–H8": 1.1}, "bader_charge_e": -0.03, "bader_charges_e": {"C1": 0.03, "H2": -0.03, "H3": -0.01, "H4": -0.01, "C5": 0.03, "H6": -0.01, "H7": -0.02, "H8": -0.01}, "work_function_eV": {"clean": 4.84, "with_it": 4.74}, "largest_move_of_a_slab_atom_Å": 0.02, "wavenumbers_cm-1": "22i 27 59 61 94 113 312 794 797 987 1167 1175 1349 1359 1423 1435 1442 1443 2847 2913 2960 2964 2997 3004", "structure_Å": "C1 0.00 0.00 3.02; H2 1.05 -0.30 2.86; H3 -0.29 -0.37 4.02; H4 -0.61 -0.53 2.28; C5 -0.17 1.51 2.90; H6 -1.22 1.81 3.07; H7 0.11 1.86 1.89; H8 0.46 2.05 3.62"}, "run_times": ["a search for a fragment's poses with the learned potential PET-MAD (104 atoms): 370 s on 16 vCPUs (Intel Xeon).", "relaxations with a learned potential, and not DFT (104 atoms): 24 s on one shared H100.", "rev-vdW-DF2 relaxation of a slab, 6 runs (96 to 104 atoms): 34 to 966 s each on 16 vCPUs (AMD EPYC, Intel Xeon).", "rev-vdW-DF2 single point on a slab, with a search for lower electronic states, 3 runs (96 to 104 atoms): 30 to 268 s each on 16 vCPUs (AMD EPYC).", "r²SCAN+rVV10 single point on a slab, with a search for lower electronic states, 2 runs (96 to 104 atoms): 138 to 139 s each on 16 vCPUs (AMD EPYC).", "optB88-vdW single point on a slab, with a search for lower electronic states, 2 runs (96 to 104 atoms): 26 to 56 s each on 16 vCPUs (AMD EPYC).", "RPBE single point on a slab, with a search for lower electronic states, 2 runs (96 to 104 atoms): 19 to 25 s each on 16 vCPUs (AMD EPYC).", "rev-vdW-DF2 force constants of an adsorbate by finite differences in the DFT code, 2 runs (104 atoms): 461 to 665 s each on 16 vCPUs (AMD EPYC)."]}